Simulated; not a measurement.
{"material": "amorphous SiO₂/largely crystalline HfO₂ with an oxide layer of 50% Ga and 50% Sr", "family": "dipole layers between amorphous silica and largely crystalline hafnia", "design": {"dopant": "Sr", "codopant": "Ga", "share": 50}, "added_cations_1e14_per_cm2": {"Ga": 3.63, "Sr": 3.63}, "method": "Learned potentials made this structure. NEP89 quenched the two films, and PET-MAD relaxed them, and then, with every mass set to 25 u, melted the middle of the stack at 5000 K, held it at 3200 K for 4.5 ps, cooled it to 1400 K in 9 ps and then to 100 K, and relaxed it. r²SCAN at 500 eV (PAW, Γ point, dipole correction) then relaxed it for up to 12 steps, towards 0.12 eV/Å. Atoms tagged 0 stayed where the potentials put them, and those tagged 2 moved as one body. The undoped stacks' and crystalline oxides' values were calculated beforehand in the DFT code, with the same PAW files. A threshold shift is the vacuum step of a blank, which is the same stack with a layer of HfO₂, less this stack's.", "check_against_measurements": "This method missed its check: for six elements, differences between mean shifts were 0.32 V off, where 0.25 was allowed and predicting no change gives 0.44. That supports a large change's direction, and not its size. The other quantities are unchecked. No measured shift was compared for Ga. Measured with Sr alone, in other stacks: the most negative of five caps of unknown dose (Kirsch et al., Applied Physics Letters, 2008), whose shifts were 0.25 to 0.6 V in size (Sivasubramani et al., VLSI Symposium 2007).", "limits": "There is no silicon channel, gate metal or fixed charge, and the layer was put at the interface by hand. The potentials have no explicit long-range electrostatics. PET-MAD's energies favour large dipoles more than r²SCAN's do, so it probably exaggerates differences between layers. The slab's free faces can set its gap. The melt's height is fixed by an assumed volume for each oxide, which the added thickness mostly repeats.", "note": "This is one small glass. Its step scatters from glass to glass by 0.6 to 1.2 V, depending on the layer, so only the mean of many is a prediction. A state's shares are as the DFT code divides it among the atoms, and another division would give other shares.", "zero_of_the_shifts": "The blank only adds HfO₂ to HfO₂, which should shift nothing, yet its vacuum step lies 0.26 ± 0.05 V from that of the stack with no layer, for an unknown cause. So the zero of these shifts is unsure by about that much, and those from the blank were mostly more negative than the measured ones.", "threshold_shift_of_all_cells_V": {"mean": -0.615, "standard_error": 0.08, "cells": 128, "mean_from_the_stack_with_no_layer": -0.35}, "r2SCAN": {"vacuum_step_hafnia_less_silica_eV": -0.344, "slab_gap_eV": 4.08, "highest_filled_state_shares": {"Si": 0.0, "O": 0.96, "Hf": 0.04, "Sr": 0.0, "Ga": 0.0}, "lowest_empty_state_shares": {"Si": 0.06, "O": 0.59, "Hf": 0.07, "Sr": 0.06, "Ga": 0.21}, "threshold_shift_V": -1.283, "largest_force_left_eV_per_angstrom": 0.113, "dopants": {"Ga": {"effective_coordination_number": 3.92, "oxygen_bond_angstrom": 1.853, "share_of_its_oxygens_on_Si": 0.27, "share_of_its_oxygens_on_Hf": 0.67}, "Sr": {"effective_coordination_number": 5.16, "oxygen_bond_angstrom": 2.466, "share_of_its_oxygens_on_Si": 0.55, "share_of_its_oxygens_on_Hf": 0.5}}, "Si_O_Si_bridges": 44, "oxygens_on_one_Si": 8, "O_O_bonds": 0}, "structure_from_the_learned_potentials": {"cell_angstrom": [10.5, 10.5, 29.0], "elements": "Si Si O O Si O O Si O Si Si Si O O O O Si Si O O O O Si O O O O O Si O Si O O O O O Si O Si O Si O O O O O O O O O Si O Si Si Si Si O Si O O O O O Si Si O O O O O O Si O O O O O O Hf O O O O O Hf O O Hf O Hf O O Hf O O O Hf Hf O Hf Hf O O Hf O O O O Hf Hf O Hf Hf Hf O O O O Hf O O O O O O O Hf O Hf Hf O O Hf O O O O Hf Hf Hf O Hf O O Sr O Ga O Ga O Sr O O Sr Ga Sr O O O O Ga O", "tags": "100111101110010111010010101001011010100111000111111010001110000100111010112212212112222221111121121222211212222121211112221111112122212121211122111111111111111111", "positions_angstrom": [[7.546, 4.736, 14.033], [10.06, 7.42, 6.39], [2.42, 7.739, 7.528], [3.784, 8.105, 9.844], [9.625, 8.93, 10.35], [0.882, 3.47, 9.644], [6.203, 5.476, 10.454], [6.4, 3.985, 6.936], [5.149, 0.728, 10.923], [1.015, 1.626, 12.009], [8.306, 9.718, 12.916], [7.18, 6.887, 6.083], [9.618, 8.591, 7.441], [1.691, 0.765, 10.785], [2.889, 2.609, 8.452], [0.477, 9.372, 9.587], [1.958, 4.076, 10.736], [7.031, 4.283, 9.725], [6.654, 5.325, 5.993], [9.99, 2.153, 11.786], [2.307, 5.9, 5.732], [6.117, 7.909, 5.353], [5.414, 5.295, 11.913], [0.992, 3.598, 6.926], [3.516, 4.24, 10.206], [8.722, 7.001, 5.524], [1.38, 5.504, 11.13], [6.251, 1.048, 8.5], [8.091, 9.01, 7.806], [7.593, 1.574, 11.011], [3.432, 8.661, 8.378], [4.682, 0.789, 13.682], [4.794, 3.993, 12.508], [0.709, 1.144, 8.373], [5.92, 3.097, 9.876], [4.889, 4.062, 7.505], [8.524, 2.772, 11.652], [2.571, 5.163, 8.207], [4.986, 8.916, 5.978], [2.055, 7.926, 11.739], [1.48, 0.086, 9.31], [10.029, 7.438, 10.883], [0.806, 8.001, 5.485], [0.138, 6.085, 7.15], [6.625, 2.439, 6.355], [8.085, 3.391, 13.136], [8.762, 0.162, 14.146], [8.748, 5.616, 14.62], [9.317, 9.854, 11.657], [8.378, 3.988, 10.582], [3.629, 7.927, 11.434], [2.778, 10.134, 8.371], [0.809, 6.869, 11.757], [1.266, 2.675, 8.261], [3.678, 4.028, 8.572], [6.469, 0.862, 6.875], [4.458, 6.639, 11.996], [5.189, 0.023, 12.396], [10.121, 1.0, 19.248], [7.447, 4.266, 8.135], [7.717, 10.283, 6.819], [4.834, 8.659, 7.584], [3.55, 8.438, 5.291], [6.244, 1.532, 10.057], [1.484, 5.181, 6.981], [7.299, 7.582, 7.569], [1.923, 3.031, 12.026], [8.274, 9.19, 9.428], [4.315, 9.136, 12.27], [5.354, 0.035, 5.95], [1.14, 0.92, 13.44], [2.321, 7.546, 5.913], [4.899, 2.124, 17.577], [6.977, 0.539, 16.24], [3.628, 4.32, 23.658], [6.073, 7.815, 23.706], [7.668, 0.818, 20.022], [6.393, 6.063, 21.893], [7.51, 0.815, 22.173], [4.949, 4.128, 19.205], [3.672, 6.06, 21.697], [10.215, 8.704, 15.283], [2.586, 7.783, 20.097], [8.926, 9.562, 21.696], [7.51, 4.314, 22.179], [8.88, 7.815, 23.654], [3.627, 0.816, 23.649], [2.261, 7.812, 22.175], [6.068, 0.81, 23.698], [3.699, 2.435, 19.427], [5.51, 6.069, 17.682], [2.025, 2.643, 18.096], [9.294, 9.525, 19.638], [0.462, 5.892, 18.199], [8.874, 0.817, 23.65], [2.66, 9.425, 18.057], [1.344, 7.714, 18.531], [10.174, 6.063, 23.282], [2.017, 0.451, 16.01], [2.261, 4.314, 22.18], [4.926, 9.561, 23.277], [6.392, 2.565, 21.891], [1.146, 9.564, 21.895], [5.792, 3.978, 17.26], [2.56, 4.39, 20.033], [6.072, 4.31, 23.709], [7.986, 9.606, 18.128], [8.92, 2.568, 21.697], [4.924, 6.061, 23.285], [2.258, 0.815, 22.178], [3.671, 2.571, 21.699], [9.218, 5.925, 19.557], [7.513, 7.812, 22.179], [6.455, 0.782, 18.254], [1.142, 6.062, 21.888], [10.343, 7.719, 19.922], [8.13, 6.298, 18.022], [7.8, 7.902, 20.034], [8.751, 2.602, 19.604], [8.878, 4.32, 23.655], [3.674, 9.56, 21.693], [1.141, 2.563, 21.888], [0.148, 9.289, 18.048], [5.393, 9.53, 18.017], [4.977, 0.848, 19.762], [7.509, 2.675, 17.931], [1.23, 0.584, 17.928], [6.708, 9.932, 12.625], [10.173, 9.562, 23.284], [4.099, 5.981, 19.568], [0.823, 7.811, 23.705], [0.817, 0.815, 23.707], [4.923, 2.563, 23.284], [7.805, 4.371, 20.123], [0.821, 4.311, 23.705], [10.187, 3.966, 19.473], [3.63, 7.814, 23.647], [3.992, 9.507, 19.579], [10.172, 2.564, 23.282], [6.735, 7.723, 18.216], [7.165, 8.156, 16.147], [8.455, 9.643, 16.132], [6.397, 9.562, 21.885], [8.92, 6.065, 21.697], [3.583, 2.89, 14.109], [6.802, 4.077, 15.337], [0.545, 0.006, 14.97], [4.066, 7.636, 15.394], [4.006, 6.227, 16.437], [0.449, 6.6, 13.273], [8.468, 2.284, 15.476], [10.03, 0.752, 16.415], [2.444, 0.744, 19.907], [4.175, 9.988, 15.922], [9.605, 7.215, 14.265], [5.954, 7.753, 13.99], [2.922, 6.354, 17.954], [6.636, 5.654, 13.032], [5.131, 7.698, 19.689], [8.288, 8.169, 13.385], [1.29, 4.27, 18.667], [4.168, 4.419, 16.097]]}, "structure_after_r2SCAN": {"cell_angstrom": [10.5, 10.5, 29.0], "elements": "Si Si O O Si O O Si O Si Si Si O O O O Si Si O O O O Si O O O O O Si O Si O O O O O Si O Si O Si O O O O O O O O O Si O Si Si Si Si O Si O O O O O Si Si O O O O O O Si O O O O O O Hf O O O O O Hf O O Hf O Hf O O Hf O O O Hf Hf O Hf Hf O O Hf O O O O Hf Hf O Hf Hf Hf O O O O Hf O O O O O O O Hf O Hf Hf O O Hf O O O O Hf Hf Hf O Hf O O Sr O Ga O Ga O Sr O O Sr Ga Sr O O O O Ga O", "tags": "100111101110010111010010101001011010100111000111111010001110000100111010112212212112222221111121121222211212222121211112221111112122212121211122111111111111111111", "positions_angstrom": [[7.569, 4.727, 13.953], [10.06, 7.42, 6.39], [2.42, 7.739, 7.528], [3.801, 8.067, 9.816], [9.644, 8.926, 10.318], [0.881, 3.479, 9.629], [6.167, 5.477, 10.411], [6.4, 3.985, 6.936], [5.114, 0.743, 10.883], [1.016, 1.638, 11.961], [8.315, 9.738, 12.816], [7.18, 6.887, 6.083], [9.618, 8.591, 7.441], [1.714, 0.772, 10.758], [2.889, 2.609, 8.452], [0.492, 9.359, 9.548], [1.955, 4.087, 10.721], [7.02, 4.291, 9.716], [6.654, 5.325, 5.993], [10.001, 2.153, 11.693], [2.307, 5.9, 5.732], [6.117, 7.909, 5.353], [5.386, 5.257, 11.876], [0.992, 3.598, 6.926], [3.514, 4.245, 10.196], [8.722, 7.001, 5.524], [1.388, 5.525, 11.073], [6.251, 1.048, 8.5], [8.091, 9.01, 7.806], [7.588, 1.577, 10.975], [3.432, 8.661, 8.378], [4.701, 0.736, 13.636], [4.794, 3.946, 12.475], [0.709, 1.144, 8.373], [5.91, 3.103, 9.854], [4.889, 4.062, 7.505], [8.533, 2.767, 11.602], [2.571, 5.163, 8.207], [4.986, 8.916, 5.978], [2.052, 7.949, 11.688], [1.484, 0.084, 9.299], [10.031, 7.438, 10.863], [0.806, 8.001, 5.485], [0.138, 6.085, 7.15], [6.625, 2.439, 6.355], [8.112, 3.374, 13.081], [8.741, 0.204, 14.024], [8.771, 5.628, 14.49], [9.362, 9.892, 11.588], [8.371, 3.998, 10.556], [3.628, 7.899, 11.406], [2.778, 10.134, 8.371], [0.822, 6.877, 11.724], [1.266, 2.675, 8.261], [3.678, 4.028, 8.572], [6.469, 0.862, 6.875], [4.42, 6.593, 11.963], [5.196, -0.001, 12.333], [10.174, 0.926, 19.115], [7.447, 4.266, 8.135], [7.717, 10.283, 6.819], [4.834, 8.659, 7.584], [3.55, 8.438, 5.291], [6.229, 1.542, 10.048], [1.484, 5.181, 6.981], [7.299, 7.582, 7.569], [1.913, 3.045, 12.004], [8.277, 9.182, 9.419], [4.339, 9.105, 12.214], [5.354, 0.035, 5.95], [1.136, 0.929, 13.38], [2.321, 7.546, 5.913], [4.936, 2.085, 17.436], [6.999, 0.523, 16.083], [3.675, 4.247, 23.466], [6.12, 7.741, 23.513], [7.71, 0.748, 19.835], [6.44, 5.989, 21.701], [7.556, 0.741, 21.981], [4.997, 4.081, 19.076], [3.719, 5.986, 21.505], [10.258, 8.738, 15.125], [2.641, 7.694, 19.907], [8.973, 9.489, 21.504], [7.557, 4.24, 21.987], [8.927, 7.741, 23.462], [3.674, 0.742, 23.456], [2.308, 7.738, 21.983], [6.115, 0.737, 23.506], [3.748, 2.389, 19.252], [5.538, 6.023, 17.516], [2.073, 2.589, 17.917], [9.337, 9.45, 19.457], [0.49, 5.835, 17.986], [8.921, 0.743, 23.458], [2.711, 9.348, 17.886], [1.378, 7.645, 18.356], [10.221, 5.989, 23.09], [2.068, 0.456, 15.895], [2.308, 4.24, 21.987], [4.973, 9.487, 23.085], [6.438, 2.491, 21.699], [1.193, 9.49, 21.703], [5.847, 3.932, 17.151], [2.588, 4.336, 19.837], [6.119, 4.236, 23.517], [8.025, 9.552, 17.951], [8.967, 2.494, 21.505], [4.97, 5.988, 23.093], [2.305, 0.741, 21.986], [3.718, 2.497, 21.506], [9.255, 5.845, 19.348], [7.56, 7.739, 21.987], [6.481, 0.728, 18.101], [1.189, 5.988, 21.696], [10.386, 7.634, 19.736], [8.158, 6.22, 17.821], [7.852, 7.833, 19.835], [8.807, 2.526, 19.428], [8.925, 4.247, 23.463], [3.721, 9.487, 21.5], [1.188, 2.49, 21.696], [0.203, 9.24, 17.895], [5.44, 9.468, 17.843], [5.01, 0.783, 19.596], [7.547, 2.618, 17.768], [1.291, 0.53, 17.828], [6.722, 9.913, 12.484], [10.22, 9.488, 23.092], [4.135, 5.937, 19.4], [0.87, 7.737, 23.513], [0.864, 0.741, 23.514], [4.97, 2.49, 23.092], [7.861, 4.301, 19.928], [0.868, 4.237, 23.513], [10.227, 3.884, 19.207], [3.677, 7.74, 23.455], [4.044, 9.433, 19.401], [10.219, 2.49, 23.09], [6.778, 7.668, 18.04], [7.197, 8.119, 15.972], [8.457, 9.64, 15.968], [6.444, 9.488, 21.693], [8.967, 5.991, 21.504], [3.584, 2.814, 14.107], [6.852, 4.073, 15.258], [0.592, -0.005, 14.893], [4.072, 7.548, 15.206], [4.037, 6.154, 16.269], [0.509, 6.592, 13.247], [8.524, 2.288, 15.404], [10.05, 0.715, 16.306], [2.485, 0.681, 19.712], [4.173, 9.89, 15.789], [9.624, 7.226, 14.174], [5.992, 7.733, 13.867], [2.95, 6.284, 17.771], [6.635, 5.622, 12.954], [5.185, 7.642, 19.517], [8.324, 8.187, 13.276], [1.348, 4.231, 18.449], [4.214, 4.348, 15.969]]}, "run_times": ["melt and quench of 2 cells with the learned potential PET-MAD, 64 runs (162 atoms): 2,303 to 5,479 s each on 4 vCPUs (AMD EPYC, Intel Xeon).", "r²SCAN relaxation, 128 runs (162 atoms): 106 to 926 s each on 16 vCPUs (AMD EPYC, Intel Xeon).", "HSE06 single point, 4 runs (162 atoms): 407 to 569 s each on 16 vCPUs (AMD EPYC)."]}